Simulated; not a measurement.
{"material": "amorphous CaO on GaSb", "family": "amorphous insulators on silicon, germanium and other cubic channels", "design": {"channel": "GaSb", "host": "Ca", "guest": null, "share": 0.1, "nitrogen": 0}, "what": "one periodic stack of amorphous CaO and GaSb(001), with two interfaces", "formula": "Ca84Ga48O96Sb40", "method": "A stack is periodic, with two abrupt interfaces on GaSb(001), and has no native oxide, interlayer, hydrogen or fixed charge. Both of the channel's faces end in Ga. The insulator has just enough extra anions to take the electrons of the faces' cut bonds. The insulator was melted and quenched between the faces by the learned potential PET-MAD, with every mass set to 25 u, under restraints that keep the channel whole, its back bonds free of anions, the anions apart and the film unpolarised. Then r²SCAN relaxed it for up to about eight steps at one k-point, with the channel's inner planes held, and lined up the two sides by the potentials at their atoms. The insulator's edges are medians over 6 cells of the glass alone, which PET-MAD quenched and r²SCAN relaxed. They are from PBE0 with 1/ε∞ of exact exchange, in one snapshot of PET-MAD's zero-point and 300 K vibrations. The channel's edges are HSE06's at r²SCAN's lattice, with the valence edge raised as spin–orbit coupling raises r²SCAN's. The code is our DFT code, but for the channel's lattice and spin–orbit shift and the glass's ε∞, which are VASP's.", "check_against_measurements": {"summary": "This method failed its check, against internal photoemission from one group on 12 channels and photoemission from seven groups on silicon. Between channels, a change in the insulator's conduction edge over the channel's valence edge was 0.68 eV off (root mean square), where 0.5 was allowed and predicting no change gives 0.70. A change of insulator was 0.69 eV off for electrons, against 0.64, and 0.87 for holes, against 0.92. Without silica, both were about twice as far off as predicting no change. Against internal photoemission, the conduction edges of insulators other than silica lay 0.5 eV too low on silicon, on average, and 0.5 eV too high on germanium. Barriers for holes were 0.7 eV too high on average, and Al₂O₃'s and HfO₂'s on silicon 0.9 to 2.3 eV too high. Nine of the alloy channels weren't compared, SiGe among them. The channel's gap, which the barrier for electrons subtracts, is unchecked, as are the density, the permittivity and the bonds.", "properties": {}}, "caveats": ["The potential feels no long-range field, and it sets where the ions near the interface end up, and so the interface's dipole. Melting eight pairs again in r²SCAN moved their mean barriers by up to 0.7 eV, and the standard errors leave that out.", "A stack has a gap if r²SCAN gives it over 0.3 eV at its one k-point. The others are averaged in, and the mean is unsound if they are the majority.", "By our own rule, a cell is partly crystallised if its cations' strongest Bragg peak is over half a perfect crystal's. Glassy ones have 0.15 to 0.4 of it, and some lie between.", "The hybrid's gaps of these glasses can miss those of real films by about 2 eV either way. Silica's is 9.9 eV against a measured 8.9 (Afanas'ev and Stesmans, 2000)."], "this_stack": {"electron_barrier_ev": 1.228, "hole_barrier_ev": 3.023, "r2scan_gap_at_one_k_point_ev": 0.953}, "mean_of_all_stacks": {"electron_barrier_ev": 1.377, "hole_barrier_ev": 2.875, "percent_with_a_gap": 100.0}, "partly_crystallised": false, "strongest_bragg_peak_of_the_cations": 0.226, "mean_atom_of_the_channel_faces": {"bonds_to_insulator_anions": 2.062, "bonds_to_insulator_cations": 0.188, "bonds_along_the_face": 0.0, "share_with_under_four_bonds": 0.062}, "largest_force_left_ev_angstrom": 0.536, "quench_ps": 13.8, "structure_from_learned_potential": {"lattice_angstrom": [[12.272, 0.0, 0.0], [0.0, 12.272, 0.0], [0.0, 0.0, 38.356]], "sites_fractional": [["Ga", 0.9726, 0.9801, 0.3923], ["Ga", 0.2935, 0.2861, 0.4009], ["Ga", 0.9985, 0.5311, 0.4229], ["Ga", 0.2098, 0.7101, 0.4012], ["Ga", 0.5155, 0.0209, 0.4032], ["Ga", 0.7158, 0.2322, 0.3983], ["Ga", 0.4748, 0.4906, 0.4105], ["Ga", 0.7694, 0.7907, 0.4105], ["Sb", 0.1243, 0.3903, 0.3658], ["Sb", 0.3816, 0.1302, 0.3596], ["Sb", 0.119, 0.8634, 0.3587], ["Sb", 0.3634, 0.6108, 0.3628], ["Sb", 0.6169, 0.3879, 0.3639], ["Sb", 0.862, 0.1266, 0.356], ["Sb", 0.623, 0.8742, 0.3638], ["Sb", 0.8761, 0.6297, 0.3698], ["Ga", 0.0071, 0.2554, 0.3219], ["Ga", 0.2497, 0.9997, 0.3208], ["Ga", 0.9901, 0.7401, 0.3209], ["Ga", 0.2456, 0.4919, 0.3196], ["Ga", 0.5053, 0.2554, 0.3202], ["Ga", 0.7432, 0.9944, 0.319], ["Ga", 0.4944, 0.7457, 0.3227], ["Ga", 0.7549, 0.5055, 0.3239], ["Sb", 0.125, 0.125, 0.28], ["Sb", 0.375, 0.375, 0.28], ["Sb", 0.125, 0.625, 0.28], ["Sb", 0.375, 0.875, 0.28], ["Sb", 0.625, 0.125, 0.28], ["Sb", 0.875, 0.375, 0.28], ["Sb", 0.625, 0.625, 0.28], ["Sb", 0.875, 0.875, 0.28], ["Ga", 0.0, 0.0, 0.24], ["Ga", 0.25, 0.25, 0.24], ["Ga", 0.0, 0.5, 0.24], ["Ga", 0.25, 0.75, 0.24], ["Ga", 0.5, 0.0, 0.24], ["Ga", 0.75, 0.25, 0.24], ["Ga", 0.5, 0.5, 0.24], ["Ga", 0.75, 0.75, 0.24], ["Sb", 0.125, 0.375, 0.2], ["Sb", 0.375, 0.125, 0.2], ["Sb", 0.125, 0.875, 0.2], ["Sb", 0.375, 0.625, 0.2], ["Sb", 0.625, 0.375, 0.2], ["Sb", 0.875, 0.125, 0.2], ["Sb", 0.625, 0.875, 0.2], ["Sb", 0.875, 0.625, 0.2], ["Ga", 0.0, 0.25, 0.16], ["Ga", 0.25, 0.0, 0.16], ["Ga", 0.0, 0.75, 0.16], ["Ga", 0.25, 0.5, 0.16], ["Ga", 0.5, 0.25, 0.16], ["Ga", 0.75, 0.0, 0.16], ["Ga", 0.5, 0.75, 0.16], ["Ga", 0.75, 0.5, 0.16], ["Sb", 0.125, 0.125, 0.12], ["Sb", 0.375, 0.375, 0.12], ["Sb", 0.125, 0.625, 0.12], ["Sb", 0.375, 0.875, 0.12], ["Sb", 0.625, 0.125, 0.12], ["Sb", 0.875, 0.375, 0.12], ["Sb", 0.625, 0.625, 0.12], ["Sb", 0.875, 0.875, 0.12], ["Ga", 0.0068, 0.9973, 0.0793], ["Ga", 0.2481, 0.2522, 0.0803], ["Ga", 0.9948, 0.5044, 0.0774], ["Ga", 0.2526, 0.7469, 0.0768], ["Ga", 0.5068, 0.9957, 0.0774], ["Ga", 0.7522, 0.2472, 0.0781], ["Ga", 0.4973, 0.502, 0.0813], ["Ga", 0.7536, 0.748, 0.0772], ["Sb", 0.1195, 0.3669, 0.0379], ["Sb", 0.3848, 0.1413, 0.0411], ["Sb", 0.1395, 0.8908, 0.0342], ["Sb", 0.3741, 0.6102, 0.0364], ["Sb", 0.6224, 0.3849, 0.0411], ["Sb", 0.8949, 0.1252, 0.0374], ["Sb", 0.6289, 0.8649, 0.0321], ["Sb", 0.8921, 0.6443, 0.0347], ["Ga", 0.0384, 0.2252, 0.9897], ["Ga", 0.2578, 0.0406, 0.9963], ["Ga", 0.0201, 0.8278, 0.9802], ["Ga", 0.2586, 0.4609, 0.9958], ["Ga", 0.4735, 0.298, 0.9983], ["Ga", 0.7977, 0.9783, 0.998], ["Ga", 0.5178, 0.6986, 0.9924], ["Ga", 0.7408, 0.5233, 0.004], ["Ca", 0.5029, 0.8181, 0.7999], ["Ca", 0.461, 0.5074, 0.6048], ["O", 0.8654, 0.7306, 0.8499], ["O", 0.7764, 0.2381, 0.5595], ["O", 0.769, 0.9891, 0.7103], ["O", 0.1464, 0.691, 0.5282], ["O", 0.9303, 0.7868, 0.5035], ["O", 0.6687, 0.558, 0.8829], ["O", 0.8804, 0.8784, 0.9696], ["O", 0.5134, 0.0099, 0.7846], ["Ca", 0.2247, 0.3057, 0.6344], ["O", 0.9566, 0.5412, 0.6849], ["O", 0.0057, 0.4553, 0.8804], ["Ca", 0.441, 0.1848, 0.4537], ["Ca", 0.4394, 0.2786, 0.5646], ["Ca", 0.6353, 0.1331, 0.5347], ["O", 0.1376, 0.7387, 0.8519], ["O", 0.8709, 0.9025, 0.4207], ["Ca", 0.5149, 0.7496, 0.6317], ["Ca", 0.4786, 0.5661, 0.865], ["O", 0.4345, 0.741, 0.9559], ["Ca", 0.0663, 0.2299, 0.431], ["Ca", 0.2685, 0.5747, 0.6809], ["Ca", 0.2607, 0.6872, 0.9431], ["O", 0.102, 0.7903, 0.9435], ["Ca", 0.6129, 0.9644, 0.6032], ["Ca", 0.6878, 0.4098, 0.5557], ["O", 0.9118, 0.6381, 0.9236], ["Ca", 0.2376, 0.9895, 0.4291], ["Ca", 0.8581, 0.0865, 0.6707], ["Ca", 0.2705, 0.1736, 0.9319], ["O", 0.811, 0.3548, 0.8293], ["O", 0.8487, 0.0253, 0.4934], ["Ca", 0.038, 0.6998, 0.7074], ["Ca", 0.6474, 0.1988, 0.6239], ["Ca", 0.32, 0.4312, 0.9159], ["O", 0.5569, 0.1975, 0.677], ["Ca", 0.4819, 0.7667, 0.4475], ["Ca", 0.638, 0.4647, 0.9313], ["O", 0.1879, 0.9239, 0.4807], ["O", 0.2774, 0.1997, 0.5897], ["O", 0.4897, 0.3993, 0.8928], ["Ca", 0.7111, 0.604, 0.4756], ["Ca", 0.1527, 0.0488, 0.5822], ["Ca", 0.8911, 0.3171, 0.6032], ["O", 0.4964, 0.679, 0.7498], ["Ca", 0.5693, 0.2183, 0.9049], ["Ca", 0.6525, 0.3773, 0.8548], ["Ca", 0.8056, 0.5275, 0.7182], ["O", 0.9958, 0.2206, 0.8407], ["O", 0.1842, 0.976, 0.6354], ["O", 0.8145, 0.2374, 0.4343], ["Ca", 0.2959, 0.8448, 0.6602], ["Ca", 0.2299, 0.7444, 0.4785], ["Ca", 0.6708, 0.689, 0.7687], ["Ca", 0.7645, 0.8281, 0.6801], ["O", 0.992, 0.9685, 0.5748], ["Ca", 0.9804, 0.3968, 0.815], ["O", 0.8808, 0.5627, 0.4553], ["O", 0.6356, 0.6104, 0.9776], ["O", 0.6813, 0.8153, 0.9134], ["O", 0.0111, 0.1256, 0.7072], ["Ca", 0.1435, 0.7423, 0.7902], ["Ca", 0.9622, 0.3507, 0.6845], ["O", 0.0468, 0.3691, 0.6312], ["Ca", 0.008, 0.6325, 0.4909], ["O", 0.2963, 0.1997, 0.6872], ["O", 0.7187, 0.9623, 0.5529], ["Ca", 0.8462, 0.3799, 0.4674], ["Ca", 0.5457, 0.0636, 0.9706], ["O", 0.9862, 0.7942, 0.765], ["O", 0.7686, 0.017, 0.8569], ["Ca", 0.4426, 0.0624, 0.6857], ["O", 0.5475, 0.3869, 0.8049], ["O", 0.5796, 0.3567, 0.6036], ["O", 0.5627, 0.2455, 0.9638], ["Ca", 0.864, 0.0766, 0.548], ["O", 0.342, 0.4395, 0.646], ["Ca", 0.02, 0.7966, 0.5521], ["O", 0.3412, 0.4246, 0.7334], ["O", 0.198, 0.6515, 0.737], ["Ca", 0.7488, 0.9822, 0.9137], ["O", 0.1106, 0.643, 0.435], ["Ca", 0.775, 0.7192, 0.9504], ["O", 0.7943, 0.4499, 0.9661], ["Ca", 0.8322, 0.8973, 0.5987], ["O", 0.2873, 0.9443, 0.5599], ["O", 0.6912, 0.8099, 0.6233], ["Ca", 0.006, 0.7605, 0.8917], ["Ca", 0.5201, 0.4081, 0.4892], ["O", 0.6146, 0.1288, 0.4202], ["Ca", 0.4009, 0.3223, 0.8423], ["O", 0.7363, 0.3028, 0.9069], ["O", 0.8181, 0.4826, 0.6], ["Ca", 0.7823, 0.0592, 0.4433], ["O", 0.9513, 0.8593, 0.6813], ["Ca", 0.9272, 0.2933, 0.89], ["Ca", 0.3485, 0.9555, 0.5054], ["O", 0.8085, 0.2756, 0.6557], ["O", 0.5522, 0.1968, 0.8477], ["Ca", 0.9978, 0.9322, 0.4734], ["O", 0.6852, 0.7798, 0.4508], ["Ca", 0.6943, 0.014, 0.7625], ["Ca", 0.4528, 0.5235, 0.7813], ["O", 0.8591, 0.3422, 0.7338], ["O", 0.5998, 0.5891, 0.6338], ["O", 0.4294, 0.6858, 0.5845], ["Ca", 0.8524, 0.9012, 0.8197], ["Ca", 0.6906, 0.44, 0.6437], ["O", 0.7364, 0.0708, 0.9661], ["Ca", 0.9907, 0.4895, 0.9457], ["O", 0.5687, 0.0356, 0.913], ["Ca", 0.3142, 0.7748, 0.8526], ["Ca", 0.5099, 0.649, 0.5343], ["Ca", 0.2924, 0.7613, 0.5586], ["Ca", 0.2596, 0.2665, 0.7441], ["O", 0.5446, 0.6515, 0.8203], ["O", 0.3067, 0.7895, 0.4275], ["O", 0.4817, 0.8518, 0.8601], ["Ca", 0.5784, 0.0141, 0.8494], ["O", 0.4088, 0.3596, 0.4265], ["O", 0.5218, 0.567, 0.4496], ["O", 0.1532, 0.137, 0.9756], ["O", 0.3065, 0.9506, 0.7139], ["O", 0.1487, 0.7054, 0.6559], ["Ca", 0.372, 0.0455, 0.6009], ["O", 0.194, 0.5161, 0.956], ["Ca", 0.6722, 0.7388, 0.8579], ["O", 0.6976, 0.4311, 0.4959], ["O", 0.7927, 0.5559, 0.7755], ["Ca", 0.3469, 0.7623, 0.7347], ["O", 0.3986, 0.7036, 0.6778], ["O", 0.0233, 0.4, 0.446], ["Ca", 0.9174, 0.6596, 0.7977], ["Ca", 0.7229, 0.3848, 0.7785], ["Ca", 0.1979, 0.4901, 0.7703], ["O", 0.3111, 0.829, 0.7935], ["O", 0.3105, 0.4829, 0.8209], ["O", 0.3158, 0.6137, 0.8911], ["Ca", 0.1709, 0.2292, 0.8289], ["O", 0.3549, 0.0343, 0.9593], ["O", 0.6314, 0.4352, 0.7023], ["Ca", 0.7464, 0.6562, 0.5929], ["Ca", 0.8507, 0.5593, 0.8756], ["Ca", 0.8204, 0.1629, 0.8254], ["Ca", 0.7765, 0.2614, 0.9632], ["O", 0.4358, 0.9958, 0.445], ["Ca", 0.7003, 0.2614, 0.7097], ["Ca", 0.4433, 0.3468, 0.6867], ["O", 0.2683, 0.2755, 0.8834], ["O", 0.454, 0.9382, 0.64], ["O", 0.7655, 0.0462, 0.6236], ["Ca", 0.0487, 0.8403, 0.635], ["O", 0.6892, 0.6781, 0.5322], ["O", 0.3567, 0.3611, 0.9736], ["O", 0.0664, 0.5595, 0.8043], ["Ca", 0.939, 0.947, 0.7348], ["Ca", 0.7563, 0.843, 0.5087], ["O", 0.047, 0.0478, 0.4281], ["O", 0.8805, 0.0466, 0.7824], ["O", 0.6876, 0.2005, 0.7668], ["O", 0.3212, 0.1826, 0.793], ["O", 0.6938, 0.8463, 0.7993], ["Ca", 0.3375, 0.0036, 0.7743], ["Ca", 0.5057, 0.8624, 0.9172], ["Ca", 0.9576, 0.2046, 0.757], ["O", 0.9309, 0.7313, 0.6], ["Ca", 0.9912, 0.5616, 0.6285], ["Ca", 0.5232, 0.2006, 0.7902], ["O", 0.7151, 0.6871, 0.7109], ["O", 0.5294, 0.1179, 0.5814], ["O", 0.497, 0.2253, 0.5069], ["O", 0.9692, 0.2825, 0.9514], ["Ca", 0.1641, 0.5526, 0.8555], ["O", 0.2515, 0.1885, 0.4361], ["Ca", 0.5561, 0.6101, 0.6972], ["O", 0.3981, 0.7746, 0.5035], ["O", 0.1094, 0.3149, 0.7761], ["O", 0.4905, 0.4632, 0.5433], ["Ca", 0.1731, 0.0627, 0.6872]]}, "structure_after_r2scan": {"lattice_angstrom": [[12.272, 0.0, 0.0], [0.0, 12.272, 0.0], [0.0, 0.0, 38.356]], "sites_fractional": [["Ga", 0.9739, 0.9794, 0.3941], ["Ga", 0.2955, 0.2821, 0.4005], ["Ga", 0.0001, 0.5275, 0.4229], ["Ga", 0.2107, 0.711, 0.4016], ["Ga", 0.5184, 0.0198, 0.4029], ["Ga", 0.7194, 0.2269, 0.3986], ["Ga", 0.4771, 0.4879, 0.4107], ["Ga", 0.77, 0.7925, 0.4117], ["Sb", 0.1272, 0.3873, 0.3655], ["Sb", 0.3844, 0.1291, 0.359], ["Sb", 0.1176, 0.8626, 0.3589], ["Sb", 0.3631, 0.6102, 0.3634], ["Sb", 0.6205, 0.3863, 0.3649], ["Sb", 0.8645, 0.1248, 0.3565], ["Sb", 0.6248, 0.8725, 0.364], ["Sb", 0.8763, 0.6303, 0.371], ["Ga", 0.0076, 0.2553, 0.322], ["Ga", 0.2492, 0.9991, 0.3212], ["Ga", 0.9889, 0.739, 0.321], ["Ga", 0.2464, 0.492, 0.3196], ["Ga", 0.5074, 0.2571, 0.3203], ["Ga", 0.7436, 0.9943, 0.3192], ["Ga", 0.4937, 0.7447, 0.3232], ["Ga", 0.7557, 0.5061, 0.3242], ["Sb", 0.125, 0.125, 0.28], ["Sb", 0.375, 0.375, 0.28], ["Sb", 0.125, 0.625, 0.28], ["Sb", 0.375, 0.875, 0.28], ["Sb", 0.625, 0.125, 0.28], ["Sb", 0.875, 0.375, 0.28], ["Sb", 0.625, 0.625, 0.28], ["Sb", 0.875, 0.875, 0.28], ["Ga", 0.0, 0.0, 0.24], ["Ga", 0.25, 0.25, 0.24], ["Ga", 0.0, 0.5, 0.24], ["Ga", 0.25, 0.75, 0.24], ["Ga", 0.5, 0.0, 0.24], ["Ga", 0.75, 0.25, 0.24], ["Ga", 0.5, 0.5, 0.24], ["Ga", 0.75, 0.75, 0.24], ["Sb", 0.125, 0.375, 0.2], ["Sb", 0.375, 0.125, 0.2], ["Sb", 0.125, 0.875, 0.2], ["Sb", 0.375, 0.625, 0.2], ["Sb", 0.625, 0.375, 0.2], ["Sb", 0.875, 0.125, 0.2], ["Sb", 0.625, 0.875, 0.2], ["Sb", 0.875, 0.625, 0.2], ["Ga", 0.0, 0.25, 0.16], ["Ga", 0.25, 0.0, 0.16], ["Ga", 0.0, 0.75, 0.16], ["Ga", 0.25, 0.5, 0.16], ["Ga", 0.5, 0.25, 0.16], ["Ga", 0.75, 0.0, 0.16], ["Ga", 0.5, 0.75, 0.16], ["Ga", 0.75, 0.5, 0.16], ["Sb", 0.125, 0.125, 0.12], ["Sb", 0.375, 0.375, 0.12], ["Sb", 0.125, 0.625, 0.12], ["Sb", 0.375, 0.875, 0.12], ["Sb", 0.625, 0.125, 0.12], ["Sb", 0.875, 0.375, 0.12], ["Sb", 0.625, 0.625, 0.12], ["Sb", 0.875, 0.875, 0.12], ["Ga", 0.0078, 0.9972, 0.0791], ["Ga", 0.2478, 0.2515, 0.0805], ["Ga", 0.9961, 0.5036, 0.0775], ["Ga", 0.2502, 0.7513, 0.077], ["Ga", 0.5053, 0.9962, 0.0771], ["Ga", 0.7546, 0.2452, 0.0785], ["Ga", 0.4957, 0.5044, 0.0817], ["Ga", 0.7525, 0.7499, 0.0768], ["Sb", 0.1163, 0.362, 0.0385], ["Sb", 0.3869, 0.1441, 0.0404], ["Sb", 0.1381, 0.89, 0.0339], ["Sb", 0.3715, 0.6157, 0.0374], ["Sb", 0.6271, 0.3873, 0.0434], ["Sb", 0.8924, 0.1223, 0.0371], ["Sb", 0.6226, 0.8638, 0.0315], ["Sb", 0.8949, 0.6469, 0.0348], ["Ga", 0.038, 0.2199, 0.9892], ["Ga", 0.2595, 0.0387, 0.9963], ["Ga", 0.0083, 0.8129, 0.9832], ["Ga", 0.2563, 0.4666, 0.0], ["Ga", 0.4796, 0.3081, 0.0001], ["Ga", 0.7906, 0.9757, 0.9983], ["Ga", 0.5145, 0.6925, 0.9906], ["Ga", 0.7442, 0.5232, 0.0054], ["Ca", 0.4922, 0.8166, 0.8054], ["Ca", 0.462, 0.5033, 0.6054], ["O", 0.8597, 0.7391, 0.8524], ["O", 0.7704, 0.232, 0.5637], ["O", 0.7493, 0.9883, 0.7117], ["O", 0.1502, 0.6896, 0.529], ["O", 0.934, 0.7845, 0.5039], ["O", 0.6706, 0.5699, 0.8894], ["O", 0.8722, 0.8726, 0.9713], ["O", 0.5017, 0.0082, 0.7889], ["Ca", 0.2193, 0.3008, 0.6327], ["O", 0.9589, 0.533, 0.6887], ["O", 0.9999, 0.459, 0.8839], ["Ca", 0.4442, 0.1835, 0.4533], ["Ca", 0.4365, 0.2712, 0.5652], ["Ca", 0.6337, 0.1291, 0.5351], ["O", 0.1255, 0.7357, 0.8503], ["O", 0.8709, 0.9039, 0.4224], ["Ca", 0.5168, 0.7412, 0.6344], ["Ca", 0.4788, 0.5963, 0.8851], ["O", 0.4385, 0.7174, 0.9501], ["Ca", 0.0721, 0.2272, 0.4328], ["Ca", 0.2738, 0.567, 0.682], ["Ca", 0.2502, 0.6801, 0.9451], ["O", 0.0961, 0.7874, 0.9459], ["Ca", 0.6171, 0.9536, 0.6005], ["Ca", 0.6872, 0.403, 0.5576], ["O", 0.9074, 0.6394, 0.9256], ["Ca", 0.2417, 0.9867, 0.4301], ["Ca", 0.8559, 0.0738, 0.6707], ["Ca", 0.2496, 0.1381, 0.9251], ["O", 0.7947, 0.363, 0.8303], ["O", 0.857, 0.0273, 0.4971], ["Ca", 0.0444, 0.6893, 0.7092], ["Ca", 0.6456, 0.1917, 0.6239], ["Ca", 0.3082, 0.4233, 0.9214], ["O", 0.5574, 0.1959, 0.6783], ["Ca", 0.484, 0.7684, 0.448], ["Ca", 0.6397, 0.458, 0.9358], ["O", 0.1942, 0.9249, 0.4825], ["O", 0.2754, 0.1922, 0.5893], ["O", 0.484, 0.4134, 0.8957], ["Ca", 0.7136, 0.5998, 0.4759], ["Ca", 0.1556, 0.0402, 0.5819], ["Ca", 0.8859, 0.3056, 0.6077], ["O", 0.4936, 0.6727, 0.7566], ["Ca", 0.5616, 0.2292, 0.9054], ["Ca", 0.6398, 0.4043, 0.856], ["Ca", 0.8064, 0.5257, 0.7211], ["O", 0.9854, 0.2371, 0.8248], ["O", 0.1913, 0.9708, 0.6362], ["O", 0.8139, 0.2346, 0.4358], ["Ca", 0.3023, 0.8418, 0.6628], ["Ca", 0.2333, 0.7456, 0.4795], ["Ca", 0.6682, 0.6862, 0.7707], ["Ca", 0.7439, 0.8263, 0.6826], ["O", 0.9949, 0.9535, 0.5791], ["Ca", 0.9432, 0.4088, 0.7963], ["O", 0.8829, 0.5596, 0.456], ["O", 0.6371, 0.6074, 0.9788], ["O", 0.6669, 0.8258, 0.9132], ["O", 0.0083, 0.1075, 0.7098], ["Ca", 0.138, 0.7424, 0.7893], ["Ca", 0.9655, 0.3414, 0.6907], ["O", 0.041, 0.3589, 0.6349], ["Ca", 0.0121, 0.6325, 0.4896], ["O", 0.2976, 0.1954, 0.6836], ["O", 0.7046, 0.9587, 0.5502], ["Ca", 0.8485, 0.3763, 0.4682], ["Ca", 0.5442, 0.0767, 0.9718], ["O", 0.9846, 0.789, 0.7593], ["O", 0.7494, 0.0341, 0.8559], ["Ca", 0.4471, 0.0573, 0.6868], ["O", 0.5344, 0.3924, 0.8059], ["O", 0.5779, 0.3529, 0.6068], ["O", 0.5657, 0.258, 0.9643], ["Ca", 0.8541, 0.062, 0.5551], ["O", 0.3359, 0.4357, 0.6429], ["Ca", 0.0174, 0.7855, 0.5538], ["O", 0.3313, 0.4316, 0.7251], ["O", 0.1988, 0.653, 0.7389], ["Ca", 0.7349, 0.9914, 0.9131], ["O", 0.1121, 0.6414, 0.4349], ["Ca", 0.7635, 0.7201, 0.9485], ["O", 0.7969, 0.4445, 0.9685], ["Ca", 0.8489, 0.8846, 0.612], ["O", 0.2943, 0.9394, 0.5613], ["O", 0.6924, 0.8008, 0.6246], ["Ca", 0.0046, 0.7582, 0.8943], ["Ca", 0.5233, 0.4053, 0.4902], ["O", 0.6171, 0.1264, 0.4206], ["Ca", 0.3932, 0.3338, 0.8489], ["O", 0.7299, 0.3122, 0.9056], ["O", 0.8163, 0.4759, 0.604], ["Ca", 0.7844, 0.0585, 0.4469], ["O", 0.9216, 0.884, 0.6702], ["Ca", 0.9109, 0.3047, 0.8774], ["Ca", 0.3557, 0.9557, 0.507], ["O", 0.8091, 0.2677, 0.6606], ["O", 0.5252, 0.2021, 0.8496], ["Ca", 0.0024, 0.9349, 0.4764], ["O", 0.6867, 0.7782, 0.4522], ["Ca", 0.6784, 0.0092, 0.7648], ["Ca", 0.4349, 0.5339, 0.7921], ["O", 0.8612, 0.3364, 0.7426], ["O", 0.5897, 0.5775, 0.6416], ["O", 0.4369, 0.683, 0.5857], ["Ca", 0.8362, 0.9116, 0.8241], ["Ca", 0.6889, 0.4329, 0.6474], ["O", 0.7323, 0.0714, 0.9662], ["Ca", 0.9864, 0.4801, 0.9456], ["O", 0.559, 0.047, 0.9143], ["Ca", 0.3035, 0.7633, 0.8538], ["Ca", 0.5148, 0.6462, 0.5349], ["Ca", 0.2987, 0.7575, 0.5587], ["Ca", 0.2591, 0.2698, 0.7378], ["O", 0.5149, 0.6494, 0.8317], ["O", 0.3074, 0.7899, 0.4283], ["O", 0.4568, 0.8618, 0.8645], ["Ca", 0.5564, 0.0228, 0.8521], ["O", 0.4084, 0.3581, 0.426], ["O", 0.5245, 0.5634, 0.45], ["O", 0.154, 0.1322, 0.9749], ["O", 0.3088, 0.9488, 0.7152], ["O", 0.1541, 0.7106, 0.6614], ["Ca", 0.3732, 0.0406, 0.6036], ["O", 0.186, 0.5137, 0.9599], ["Ca", 0.6678, 0.742, 0.8609], ["O", 0.7007, 0.4272, 0.4976], ["O", 0.7943, 0.5532, 0.7793], ["Ca", 0.3483, 0.7587, 0.7367], ["O", 0.4028, 0.6992, 0.6817], ["O", 0.0247, 0.397, 0.4462], ["Ca", 0.9126, 0.6727, 0.7991], ["Ca", 0.6965, 0.3873, 0.7769], ["Ca", 0.1864, 0.4895, 0.7658], ["O", 0.3053, 0.8234, 0.7946], ["O", 0.2718, 0.4476, 0.8183], ["O", 0.2938, 0.605, 0.8921], ["Ca", 0.1682, 0.2698, 0.8191], ["O", 0.3519, 0.0199, 0.9579], ["O", 0.6435, 0.4287, 0.7094], ["Ca", 0.7528, 0.6518, 0.5928], ["Ca", 0.8492, 0.5641, 0.8773], ["Ca", 0.7931, 0.1736, 0.8189], ["Ca", 0.7838, 0.2592, 0.9606], ["O", 0.4405, 0.9928, 0.4451], ["Ca", 0.7013, 0.249, 0.7121], ["Ca", 0.4375, 0.3395, 0.6818], ["O", 0.2676, 0.2728, 0.8883], ["O", 0.4603, 0.9324, 0.6423], ["O", 0.7687, 0.045, 0.6204], ["Ca", 0.0587, 0.836, 0.6352], ["O", 0.6948, 0.6723, 0.5337], ["O", 0.367, 0.3828, 0.9787], ["O", 0.0524, 0.5599, 0.801], ["Ca", 0.9237, 0.9443, 0.7337], ["Ca", 0.7588, 0.8384, 0.5095], ["O", 0.0515, 0.0448, 0.4296], ["O", 0.8646, 0.0374, 0.7821], ["O", 0.6706, 0.1976, 0.7707], ["O", 0.3054, 0.1815, 0.7876], ["O", 0.6832, 0.8389, 0.803], ["Ca", 0.3272, 0.0009, 0.7751], ["Ca", 0.4877, 0.8764, 0.9211], ["Ca", 0.9692, 0.1899, 0.7614], ["O", 0.9357, 0.7155, 0.6022], ["Ca", 0.9821, 0.5468, 0.6306], ["Ca", 0.5014, 0.2041, 0.7921], ["O", 0.7102, 0.6828, 0.7145], ["O", 0.5284, 0.1137, 0.5826], ["O", 0.4959, 0.223, 0.5074], ["O", 0.9697, 0.2773, 0.9511], ["Ca", 0.1454, 0.5431, 0.8541], ["O", 0.2545, 0.1865, 0.4362], ["Ca", 0.5504, 0.5959, 0.7025], ["O", 0.4024, 0.7731, 0.5043], ["O", 0.1045, 0.3228, 0.7634], ["O", 0.4962, 0.4599, 0.5446], ["Ca", 0.1741, 0.0582, 0.6874]]}, "definitions": "The barrier for holes is the channel's valence edge less the insulator's, and that for electrons is the insulator's conduction edge less the channel's. By our own rule, the glass's valence edge passes over one filled level for every 20 anions, which in oxides usually puts it 0.2 to 0.7 eV under the highest, and with nitrogen can put it further. Its conduction edge passes over up to as many empty levels that are spread over fewer than ten atoms.", "run_times": ["r²SCAN and HSE06 on the channel's crystal in our DFT code (8 atoms): 64 s on 16 vCPUs (AMD EPYC).", "melt, quench and vibrations of the glass with PET-MAD, 6 runs (112 atoms): 1,870 to 2,284 s each on 4 vCPUs (AMD EPYC).", "r²SCAN relaxation of the glass in our DFT code, 6 runs (112 atoms): 133 to 741 s each on 16 vCPUs (AMD EPYC).", "levels of the glass in our DFT code, once with HSE06 and twice with dielectric-dependent PBE0, 6 runs (112 atoms): 326 to 710 s each on 16 vCPUs (AMD EPYC, Intel Xeon).", "melt and quench of the insulator on the channel with PET-MAD, 10 runs (268 atoms): 1,091 to 1,712 s each on 16 vCPUs (AMD EPYC).", "r²SCAN relaxation of the stack in our DFT code, 10 runs (268 atoms): 513 to 1,572 s each on 16 vCPUs (AMD EPYC, Intel Xeon)."]}